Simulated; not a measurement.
{"formula": "CaSn(BO3)2", "space_group": "R-3", "property": "quasiparticle band gap", "method": {"name": "G₀W₀ from r²SCAN, without phonons or spin–orbit coupling, but for the values that name the coupling", "program": "dft", "known_error": "In our tests on 11 crystals to which it gave over 7 eV, G₀W₀ from r²SCAN missed the measured band gap by 0.45 eV on average and by up to 0.9, and was too wide in all five oxides and too narrow in three of four fluorides."}, "notes": ["For the gap with spin–orbit coupling, each band edge is moved as the coupling moves it in r²SCAN.", "Excitons absorb light below this gap: by some tens of meV in a covalent semiconductor, by up to several tenths of an eV in an oxide, and by 1 to 4 eV where molecular ions or separate groups, such as NO₂⁻ or VO₄³⁻, hold them.", "The DFT code gives the quasiparticle levels, and our own scripts extrapolate them in plane waves and k-points and interpolate them onto a denser mesh of k-points.", "Coordinates of k are in the reciprocal axes of the conventional cell."], "values": {"band_gap_eV": 7.03, "gap_type": "indirect", "valence_top_at": "zone-boundary point k = (0.5, 0, 0.5)", "conduction_bottom_at": "Γ", "least_direct_gap_eV": 7.38, "least_direct_gap_at": "Γ", "numerical_error_eV": 0.06, "quasiparticle_weight_at_valence_top": 0.79, "quasiparticle_weight_at_conduction_bottom": 0.85, "gap_between_the_same_states_in_r²SCAN_eV": 4.73, "gap_between_the_same_states_with_bare_exchange_eV": 14.7, "band_gap_with_spin_orbit_eV": 7.03, "least_direct_gap_with_spin_orbit_eV": 7.37}, "structure": {"cell": {"a": 4.868, "c": 16.104}, "sites": [["Ca", "3a", 0, 0, 0], ["Sn", "3b", 0, 0, 0.5], ["B", "6c", 0, 0, 0.2396], ["O", "18f", 0.0292, 0.7331, 0.2419]], "relaxed_in": "r²SCAN", "starting_structure": "a measured one from the Crystallography Open Database"}, "ground_state": {"method": "r²SCAN", "program": "dft", "energy_above_hull_meV_per_atom": 0, "band_gap_eV": 4.73, "band_gap_with_spin_orbit_eV": 4.73, "magnetic_order": "none"}, "notes_on_the_results": {"notes": ["On 64 k-points, with the screening and the empty bands cut off at 100 eV, G₀W₀'s gap is an unconverged 6.67 eV. Extrapolating the mesh, from 32 and 64 points, changes that by 0.00 eV. Extrapolating the basis, by runs with harder PAW files and cutoffs of up to 400 eV on a coarser mesh, and by a remainder that is fitted to higher cutoffs in small cells, changes it by +0.36 eV. The numerical error is about ±0.06 eV, mostly from the basis.", "Spin–orbit coupling changes r²SCAN's gap by under 0.02 eV."]}, "run_times": {"this_property": ["G₀W₀@r²SCAN quasiparticle energies with their ground state, 5 runs (10 atoms): from 7 s (4 k-points, 283 bands, 100 eV screening cutoff) to 22 s (4×4×4 k-mesh, 283 bands, 100 eV screening cutoff) on 4 vCPUs (AMD EPYC), summing to 75 s.", "G₀W₀@r²SCAN quasiparticle energies with their ground state (10 atoms, 4 k-points, 2,038 bands, 400 eV screening cutoff): 19 s on 16 vCPUs (AMD EPYC).", "r²SCAN single point with band energies (10 atoms, 98 k-points, bands at 10 k-points): 9 s on 4 vCPUs (AMD EPYC).", "r²SCAN+SOC single point with band energies (10 atoms, 98 k-points, with a search for the band edges over many further k-points): 6 s on 16 vCPUs (AMD EPYC).", "Together these used 12 vCPU-minutes."]}}